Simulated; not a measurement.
{"series": "Li on Bi's site in different crystals", "what_changes": "the host, in order of its band gap", "about": "These values are gathered from the members' own records, and the series may have further members that aren't given here. A pair of members is compared in the methods that have both. The methods disagree on it if two put it in opposite orders, each by more than any stated margin, and it's otherwise too close to tell if one is within that margin. Signs are counted likewise. A percentage is null where the mean size is within the margin. Agreement between methods doesn't show that they're right.", "quantities": [{"quantity": "the donor level, at which it stops being positive, in eV below the conduction-band bottom", "methods_and_checks": ["Each member is one guest atom in a supercell at one k-point, corrected for the cell's size, and usually by a larger cell in r²SCAN, which in narrow gaps has four. With VASP its structures were searched for in PBEsol and relaxed in r²SCAN, with rVV10 where that is named. The hybrids HSE06 and DD-RSH-CAM, in our DFT code, start mainly from those and from each other's, and r²SCAN's levels are set against HSE06's band edges, so the three aren't independent. Spin–orbit coupling is left out. Where an element has several sites, members may be on different ones. A value that isn't settled is left out, and the members' own records have further doubts. On 104 measured levels r²SCAN was 14% of the gap off on average, which passed our mark. It missed on 3d metals on a site and in Ge. On 105 measured levels HSE06 was 13% of the gap off on average, which passed our mark. It missed on 3d metals on a site, on interstitials and in Ge. On 98 measured levels DD-RSH-CAM was 16% of the gap off on average, which passed our mark. It missed on 3d metals on a site, on interstitials, in Ge, on single acceptors, on interstitial hydrogen and on 3d metals. The tests of the method as it's run here weren't blind: the calculation, and our rules for which values count, were refined after results on those cases had been seen, though nothing was fitted to them. In earlier blind tests against measurement, all three passed our mark on hydrogen and missed it on single donors, and r²SCAN passed it on 3d metals and missed it on single acceptors. A level in the gap is never negative, so the tally of signs says nothing here."], "members": [{"member": "BiSbTe3 (P2/m)", "note": "None is counted, though there may be one, in each method."}, {"member": "Bi2Se3 (R-3m)", "note": "It is (+2/−2) in HSE06. None was found in r²SCAN+rVV10 and DD-RSH-CAM.", "HSE06": 0.78}, {"member": "Bi2Te3 (R-3m)", "note": "None is counted, though there may be one, in r²SCAN+rVV10 and DD-RSH-CAM. It isn't settled in HSE06."}, {"member": "SrBi2Ta2O9 (Cmc2_1)", "note": "It is (+2/−2) in r²SCAN. It isn't settled in HSE06 and DD-RSH-CAM.", "r²SCAN": 2.63}]}, {"quantity": "the acceptor level, at which it turns negative, in eV above the valence-band top", "methods_and_checks": ["Each member is one guest atom in a supercell at one k-point, corrected for the cell's size, and usually by a larger cell in r²SCAN, which in narrow gaps has four. With VASP its structures were searched for in PBEsol and relaxed in r²SCAN, with rVV10 where that is named. The hybrids HSE06 and DD-RSH-CAM, in our DFT code, start mainly from those and from each other's, and r²SCAN's levels are set against HSE06's band edges, so the three aren't independent. Spin–orbit coupling is left out. Where an element has several sites, members may be on different ones. A value that isn't settled is left out, and the members' own records have further doubts. On 104 measured levels r²SCAN was 14% of the gap off on average, which passed our mark. It missed on 3d metals on a site and in Ge. On 105 measured levels HSE06 was 13% of the gap off on average, which passed our mark. It missed on 3d metals on a site, on interstitials and in Ge. On 98 measured levels DD-RSH-CAM was 16% of the gap off on average, which passed our mark. It missed on 3d metals on a site, on interstitials, in Ge, on single acceptors, on interstitial hydrogen and on 3d metals. The tests of the method as it's run here weren't blind: the calculation, and our rules for which values count, were refined after results on those cases had been seen, though nothing was fitted to them. In earlier blind tests against measurement, all three passed our mark on hydrogen and missed it on single donors, and r²SCAN passed it on 3d metals and missed it on single acceptors. A level in the gap is never negative, so the tally of signs says nothing here."], "members": [{"member": "BiSbTe3 (P2/m)", "note": "A hydrogen-like model gives it in each method.", "r²SCAN+rVV10": 0.0, "HSE06": 0.0, "DD-RSH-CAM": 0.0}, {"member": "Bi2Se3 (R-3m)", "note": "It is (+2/−2) in HSE06. A hydrogen-like model gives it in r²SCAN+rVV10 and DD-RSH-CAM.", "r²SCAN+rVV10": 0.0, "HSE06": 0.05, "DD-RSH-CAM": 0.0}, {"member": "Bi2Te3 (R-3m)", "note": "A hydrogen-like model gives it in r²SCAN+rVV10 and DD-RSH-CAM. It isn't settled in HSE06.", "r²SCAN+rVV10": 0.0, "DD-RSH-CAM": 0.0}, {"member": "SrBi2Ta2O9 (Cmc2_1)", "note": "It is (+2/−2) in r²SCAN. It isn't settled in HSE06 and DD-RSH-CAM.", "r²SCAN": 1.14}], "agreement": {"margin": 0.05, "all methods": {"on_each_member's_sign": {"agree": 0, "disagree": 0, "too_close_to_tell": 3}, "on_each_pair's_order": {"agree": 0, "disagree": 0, "too_close_to_tell": 3}}, "DD-RSH-CAM against r²SCAN+rVV10": {"on_each_member's_sign": {"agree": 0, "disagree": 0, "too_close_to_tell": 3}, "on_each_pair's_order": {"agree": 0, "disagree": 0, "too_close_to_tell": 3}, "mean_difference": 0.0, "mean_absolute_difference_as_percent_of_the_mean_size": null, "mean_absolute_difference_in_changes_between_members_as_percent_of_their_mean_size": null}, "HSE06 against r²SCAN+rVV10": {"on_each_member's_sign": {"agree": 0, "disagree": 0, "too_close_to_tell": 2}, "on_each_pair's_order": {"agree": 0, "disagree": 0, "too_close_to_tell": 1}, "mean_difference": 0.025, "mean_absolute_difference_as_percent_of_the_mean_size": null, "mean_absolute_difference_in_changes_between_members_as_percent_of_their_mean_size": null}}}, {"quantity": "formation energy from the elements at 0 K, with the Fermi level in mid-gap, in eV", "methods_and_checks": ["The guest comes from its element at 0 K, and any atom that it replaces returns to its own, so no compound limits their chemical potentials. The Fermi level is in the middle of HSE06's gap, and each method has its own lowest charge there. The elements have r²SCAN's structures and magnetic orders in each method, but for weak moments and moves worth under 0.05 eV, and any change that r²SCAN found in a larger supercell is added in each. Unless it's noted otherwise, the r²SCAN and rev-vdW-DF2 values are VASP's, shifted by our DFT code's difference from it on single points in r²SCAN. The HSE06 value comes from the same code and supercells as its levels, with no dispersion forces. The rev-vdW-DF2 value comes from single points in VASP on r²SCAN's structures and spins, at each charge within 0.5 eV of the lowest in r²SCAN. HSE06's and rev-vdW-DF2's formation energies haven't been checked against measurements."], "members": [{"member": "BiSbTe3 (P2/m)", "r²SCAN+rVV10": -1.13, "HSE06": -1.21, "rev-vdW-DF2": -0.95}, {"member": "Bi2Se3 (R-3m)", "r²SCAN+rVV10": -0.62, "HSE06": -0.65, "rev-vdW-DF2": -0.4}, {"member": "Bi2Te3 (R-3m)", "r²SCAN+rVV10": -0.75, "rev-vdW-DF2": -0.57}, {"member": "SrBi2Ta2O9 (Cmc2_1)", "r²SCAN": 0.27, "HSE06": 0.05, "rev-vdW-DF2": 0.38}], "agreement": {"margin": 0.1, "all methods": {"on_each_member's_sign": {"agree": 3, "disagree": 0, "too_close_to_tell": 1}, "on_each_pair's_order": {"agree": 5, "disagree": 0}}, "r²SCAN+rVV10 against rev-vdW-DF2": {"on_each_member's_sign": {"agree": 3, "disagree": 0}, "on_each_pair's_order": {"agree": 3, "disagree": 0}, "mean_difference": -0.193, "mean_absolute_difference_as_percent_of_the_mean_size": 30.2, "mean_absolute_difference_in_changes_between_members_as_percent_of_their_mean_size": 7.3}, "HSE06 against rev-vdW-DF2": {"on_each_member's_sign": {"agree": 2, "disagree": 0, "too_close_to_tell": 1}, "on_each_pair's_order": {"agree": 3, "disagree": 0}, "mean_difference": -0.28, "mean_absolute_difference_as_percent_of_the_mean_size": 48.6, "mean_absolute_difference_in_changes_between_members_as_percent_of_their_mean_size": 6.0}}}]}